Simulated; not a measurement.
{"formula": "YbAl2", "space_group": "Fd-3m", "property": "the formation energy and the cohesive energy", "method": {"name": "the RPA on formation and cohesion, starting from the crystal as relaxed in r²SCAN", "program": "VASP 6.6.1", "as_run": ["VASP calculated the energy by the RPA, with exact exchange, on r²SCAN's orbitals, for the structure that r²SCAN relaxed, and moved no atom."], "by_quantity": ["formation energy, cohesive energy: RPA"], "in_general": "Exact exchange plus correlation in the random-phase approximation (RPA), on r²SCAN's orbitals, for the relaxed crystal, its elements and most free atoms, without vibrations. It takes metals and magnets. In our tests it missed 41 measured formation enthalpies by 0.05 eV per atom on average, and r²SCAN by 0.07. Twelve light insulators' cohesive energies were 0.1 to 0.4 eV per atom below the measurements in Goldzak et al. (2022). VASP gives the exchange and correlation energies. In a second check, our DFT code repeats them for the crystal and most elements, but no free atom. Our own scripts combine and extrapolate runs with several cutoffs, k-meshes, boxes and frozen cores.", "caveats": ["The error is judged from the changes with the k-mesh and from tests against a second program. The cohesive energy's error also has an allowance for the free atoms, which is largest, and partly a guess, for an open d shell. Both errors leave out the RPA's own error.", "The RPA's orbitals, r²SCAN's and not PBEsol's, were chosen here partly because they matched measured energies and volumes slightly better, in tests that may have included this crystal."]}, "notes": ["VASP calculated the energy by the RPA, with exact exchange, on r²SCAN's orbitals, for the structure that r²SCAN relaxed, and moved no atom.", "The exact exchange has a correction for the frozen outer core of Al, from separate runs with and without those shells in the valence.", "The error is judged from the changes with the k-mesh and from tests against a second program. The cohesive energy's error also has an allowance for the free atoms, which is largest, and partly a guess, for an open d shell. Both errors leave out the RPA's own error. The calculations went as far as 64 k-points for YbAl₂, with reduced cutoffs on the finest mesh."], "caution": "Some of these results are doubtful; see the notes after them.", "structure": {"origin_choice": 2, "cell": {"a": 7.826}, "sites": [["Yb", "8a", 0.125, 0.125, 0.125], ["Al", "16d", 0.5, 0.5, 0.5]], "relaxed_in": "r²SCAN", "starting_structure": "a calculated one from the Materials Project"}, "values": {"formation_energy_by_the_RPA_in_eV_per_atom": -0.53, "cohesive_energy_by_the_RPA_in_eV_per_atom": 3.21}, "notes_on_the_results": {"notes": ["Formation energy by the RPA: −0.53 ± 0.05 eV per atom, from fcc Yb (space group Fm-3m) and fcc Al (space group Fm-3m), whose energies were found beforehand. VASP has no atomic dataset made for the empty states of Eu, Gd or Yb, and the error has a rough allowance for that. In our tests on four of their compounds, none with trivalent Eu or Yb, two programs' RPA formation energies differed by up to 0.05 eV per atom. Solid Yb and Al are as r²SCAN+rVV10 relaxed them.", "r²SCAN itself gives a formation energy of −0.492 eV per atom.", "Cohesive energy by the RPA: 3.21 ± 0.07 eV per atom, from free atoms, without zero-point motion. For comparison, it gives 1.58 for fcc Yb and 3.22 for fcc Al, in eV per atom.", "r²SCAN itself gives a cohesive energy of 3.56 eV per atom."], "on_the_method": {"caveats": ["VASP has no atomic dataset made for the empty states of Eu, Gd or Yb, and the error has a rough allowance for that. In our tests on four of their compounds, none with trivalent Eu or Yb, two programs' RPA formation energies differed by up to 0.05 eV per atom."], "uncertainty_of_the_calculation": {"formation energy": "0.05 eV per atom", "cohesive energy": "0.07 eV per atom"}}}, "run_times": {"this_calculation": ["Choice of k-meshes: 2 s on 4 vCPUs (AMD EPYC).", "VASP, r²SCAN ground state (6 atoms, 12×12×12 k-mesh): 6.0 min on 16 vCPUs (AMD EPYC).", "VASP, RPA@r²SCAN total energy with its ground state (6 atoms, 3×3×3 k-mesh, 540 eV cutoff, all bands, 360 eV response cutoff): 67 min on 32 vCPUs (AMD EPYC).", "VASP, EXX@r²SCAN energy with its ground state, 2 runs (6 atoms, 3×3×3 k-mesh): 1.7 to 7.3 min each on 16 vCPUs.", "VASP, RPA@r²SCAN total energy at reduced cutoffs with its ground state, 2 runs (6 atoms, 400 eV cutoff, bands to 190 eV, 129 eV response cutoff): 4.4 min (3×3×3 k-mesh) and 4.9 min (32 k-points) on 16 vCPUs.", "VASP, RPA@r²SCAN total energy at reduced cutoffs with its ground state (6 atoms, 4×4×4 k-mesh, 400 eV cutoff, bands to 190 eV, 129 eV response cutoff): 6.7 min on 32 vCPUs (Intel Xeon).", "Together these used 46 vCPU-hours."]}}